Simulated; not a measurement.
{"formula": "BaYAgO3", "space_group": "P2_1/m", "property": "refractive index and optical absorption", "method": {"name": "r²SCAN by independent particles, moved to HSE06's gap, without excitons, local fields, phonons or spin–orbit coupling", "program": "dft", "known_error": "In our tests on 54 crystals with direct gaps over 1.2 eV, it missed the refractive index measured below the gap by 3% on average, while Abbe numbers were about a quarter too high, and absorption near the edge was often only half the measured."}, "notes": ["The onsets share the error of HSE06's gap. In our tests on 80 compounds of Cu or Ag, HSE06 missed the measured gap by 0.35 eV on average, and was usually too narrow.", "The remaining notes are on the crystal's structure and ground state.", "r²SCAN puts Cu's and Ag's filled d levels too high, so such a compound's gap is typically 0.8 to 1.5 eV too narrow, and can close."], "values": {"refractive_index_at_long_wavelengths": 2.03, "electronic_permittivity": 4.12, "refractive_index_at_589_nm": 2.1, "refractive_index_at_589_nm_by_polarisation": {"nearly perpendicular to the ab plane": 2.05, "along b": 2.12, "at 4° from a": 2.15}, "birefringence_at_long_wavelengths": 0.074, "birefringence_at_589_nm": 0.101, "abbe_number": 18, "onset_of_direct_absorption_at_1_per_μm_eV": 3.77, "onset_above_band_gap_eV": 0.3, "onset_of_direct_absorption_at_10_per_μm_eV": 4.13, "direct_absorption_at_589_nm_per_μm": 0, "efficiency_of_an_ideal_solar_cell_0.5_μm_thick_by_direct_absorption_percent": 0.3}, "structure": {"cell": {"a": 6.893, "b": 3.608, "c": 9.23, "beta": 104.18}, "sites": [["Ag", "2e", 0.1848, 0.25, 0.0023], ["Ba", "2e", 0.4601, 0.25, 0.6918], ["Y", "2e", 0.0376, 0.25, 0.3439], ["O", "2e", 0.131, 0.25, 0.7741], ["O", "2e", 0.2825, 0.25, 0.2306], ["O", "2e", 0.8083, 0.25, 0.4976]], "relaxed_in": "r²SCAN", "starting_structure": "a calculated one from the Alexandria database"}, "ground_state": {"method": "r²SCAN", "program": "dft", "energy_above_hull_meV_per_atom": 62, "magnetic_order": "none"}, "notes_on_the_results": {"notes": ["Every transition is moved up by 0.83 eV, which makes the least direct gap 3.76 eV, as in HSE06. The band gap in HSE06 is 3.48 eV, and without phonons nothing is absorbed between the two.", "The transition across r²SCAN's least direct gap, at Γ, is weak: its Kane energy 2|p|²/m is 0.93 eV, as a mean over polarisations. The first transition at that point whose mean Kane energy is 1 eV or more lies 0.51 eV higher.", "Some polarisation reaches 1 per μm at 3.76 eV, and at 4.10 eV all of them do, a spread of 0.35 eV. The first polarisation lies at 12° from a and the last along b, 90° apart.", "Up to 11 eV, the mean ε₂, smoothed by 0.1 eV, has peaks of 4.8 at 4.7 eV, 3.5 at 6.0 eV and 4.0 at 9.0 eV."]}, "run_times": {"this_property": ["HSE06 single point with band energies (12 atoms, 50 k-points, bands at 9 k-points): 32 s on 16 vCPUs (AMD EPYC).", "r²SCAN single point with independent-particle optics, 2 runs (12 atoms, 84 k-points): 21 s (1 k-point for the optics, 42 empty bands) and 9.1 min (65 empty bands, k·p interpolation between the k-points) on 4 vCPUs (AMD EPYC).", "Together these used 46 vCPU-minutes."]}}